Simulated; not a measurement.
{"formula": "Na3Bi3PaSe8", "space_group": "R-3m", "property": "Bader charges", "method": {"name": "r²SCAN+rVV10, with Bader's analysis of the density", "program": "our DFT code", "known_error": "In our tests on over 100 crystals, our DFT code's and VASP's mean charges of an element differed by 0.01 e in the median, and by about 0.3 e at most, in perchlorates, where our DFT code's match a calculation with all the electrons."}, "notes": ["A Bader charge is not an oxidation state: in a salt it's usually smaller, and in an alloy it also counts how the atoms share the space.", "Our own script averages the atoms' charges, and gives any maximum of the density on a bond between two like atoms of a non-metal or metalloid to those atoms.", "The values leave out spin–orbit coupling.", "The remaining notes are on the crystal's structure and ground state.", "Few compounds of Pa have been made, so a missing competing phase is likelier than usual.", "A partly filled 5f shell has several states in r²SCAN, and a calculation can end in one that is up to 0.1 eV per atom above the lowest, with another gap and another ranking of the magnetic orders.", "r²SCAN puts the filled 5f levels of protactinium too high and the empty ones too low, so the real gap may be much wider than r²SCAN's.", "With spin–orbit coupling a gap in r²SCAN+rVV10 is usually too narrow, so it needn't be nearer the real one than the gap without.", "r²SCAN+rVV10 can choose the wrong magnetic order, or give one to a crystal that really has none."], "caution": "The crystal's structure or ground state is in some doubt; see the notes after the results.", "structure": {"cell": {"a": 8.374, "c": 20.841}, "sites": [["Na", "9d", 0.5, 0, 0.5], ["Bi", "9e", 0.5, 0, 0], ["Pa", "3a", 0, 0, 0], ["Se", "6c", 0, 0, 0.2523], ["Se", "18h", 0.1633, 0.8367, 0.0784]], "relaxed_in": "r²SCAN+rVV10", "starting_structure": "a calculated one from the Alexandria database"}, "values": {"mean_charges_e": {"Na": 0.86, "Bi": 1.2, "Pa": 2.08, "Se": -1.03}, "mean_basin_volumes_Å3": {"Na": 9.8, "Bi": 23.4, "Pa": 21.4, "Se": 37.3}}, "ground_state": {"method": "r²SCAN+rVV10", "program": "our DFT code", "energy_above_hull_meV_per_atom": 20, "magnetic_order": "antiferromagnetic", "kind_of_order_is_decided_in_this_method": false}, "notes_on_the_results": {"notes": ["The remaining notes are on the crystal's structure and ground state.", "The ground state's moments on protactinium are the spins alone, without the orbital moments that spin–orbit coupling brings. The real moments on protactinium, and their order, may be quite different, or they may vanish.", "The magnetic order is undecided, since the lowest states are too close to rank with confidence. The spins lie 8.4 Å or more apart and hardly couple, so they would be paramagnetic at all but the lowest temperatures.", "The gap depends on the order: in r²SCAN+rVV10 and on the same k-points, another state, with a net moment of 1.0 μB per formula unit, has a gap that is 0.06 eV narrower."]}, "run_times": {"this_property": ["Our DFT code, r²SCAN+rVV10 single point with Bader charges (30 atoms, 64 k-points, spin-polarised): 3.2 min on 16 vCPUs (Intel Xeon)."]}}